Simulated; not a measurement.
{"formula": "Ti3O5(OH)2", "space_group": "C2/m", "property": "relaxed structure and ground state", "method": {"name": "vdW-DF-cx", "program": "VASP 6.6.1", "in_general": "The crystal is relaxed with density functional theory in VASP, a plane-wave PAW code, using vdW-DF-cx, a nonlocal van der Waals functional, with spin. DFT starts from a learned potential's guess (PET-MAD or PET-OMat) where that lies near the starting structure, and from the starting structure too where the guess goes far. A few collinear magnetic orders are tried wherever a moment survives, and the relaxation keeps the starting symmetry unless such an order lowers it. All this is at 0 K, for perfectly ordered crystals, without zero-point energy, spin–orbit coupling or a Hubbard U. VASP gives the energies, forces and stresses, and our own optimiser moves the atoms and the cell, with the stress corrected for the finite cutoff."}, "structure": {"cell": {"a": 15.965, "b": 3.736, "c": 9.412, "beta": 98.86}, "sites": [["Ti", "4i", 0.1241, 0, 0.3462], ["Ti", "4i", 0.1745, 0, 0.0156], ["Ti", "4i", 0.2293, 0, 0.7162], ["O", "4i", 0.0152, 0, 0.3547], ["O", "4i", 0.0795, 0, 0.1131], ["O", "4i", 0.1337, 0, 0.8295], ["O", "4i", 0.1712, 0, 0.5431], ["O", "4i", 0.2392, 0, 0.2434], ["O", "4i", 0.2933, 0, 0.9556], ["O", "4i", 0.3464, 0, 0.6724], ["H", "4i", 0.0179, 0, 0.1015], ["H", "4i", 0.0432, 0, 0.6998]], "relaxed_in": "vdW-DF-cx", "starting_structure": "a calculated one from the Materials Project", "before_relaxation": {"space_group": "C2/m", "cell": {"a": 16.74, "b": 3.778, "c": 9.507, "beta": 100.28}, "sites": [["Ti", "4i", 0.1271, 0, 0.3397], ["Ti", "4i", 0.1771, 0, 0.007], ["Ti", "4i", 0.2311, 0, 0.7113], ["O", "4i", 0.0217, 0, 0.3448], ["O", "4i", 0.0868, 0, 0.1059], ["O", "4i", 0.1393, 0, 0.8204], ["O", "4i", 0.1746, 0, 0.5368], ["O", "4i", 0.2386, 0, 0.2476], ["O", "4i", 0.2925, 0, 0.9601], ["O", "4i", 0.3452, 0, 0.6755], ["H", "4i", 0.0282, 0, 0.0948], ["H", "4i", 0.037, 0, 0.6942]]}}, "values": {"volume_Å3_per_atom": 11.56, "density_g_per_cm3": 3.08, "formation_energy_eV_per_atom": -2.558, "band_gap_eV": 3.13, "least_direct_gap_eV": 3.18, "magnetic_order": "none"}, "notes_on_the_results": {"notes": ["Relaxed Ti₃O₅(OH)₂: space group C2/m, 24 atoms in the primitive cell, 11.56 Å³ per atom, 3.08 g/cm³", "Neighbours: Ti1 has 6 O (4 at 1.75 to 1.94 and 2 at 2.20 to 2.21 Å) [TiO₆ octahedron, uneven bonds, angles 74 to 105°]. Ti2 has 6 O at 1.77 to 2.23 Å [TiO₆ octahedron, uneven bonds, angles 78 to 106°]. Ti3 has 6 O (1 at 1.75, 4 at 1.96 to 1.99 and 1 at 2.33 Å) [TiO₆ octahedron, uneven bonds, angles 75 to 105°]. O1 has 1 H at 0.99 Å and 1 Ti at 1.75 Å. O2 has 1 H at 0.97 Å and 2 Ti at 1.89 and 2.20 Å (Ti–O–Ti 109°). O3 has 1 H at 1.74 Å on another atom and 2 Ti at 1.77 and 1.99 Å (Ti–O–Ti 110°). O4 has 2 Ti at 1.75 and 1.89 Å (172° apart). O5 has 4 Ti (2 at 1.96, 1 at 2.21 and 1 at 2.23 Å, the nearest two 145° apart). O6 has 4 Ti (2 at 1.95, 1 at 2.06 and 1 at 2.33 Å). O7 has 3 Ti (2 at 1.94 and 1 at 1.98 Å). H1 has 1 O at 0.97 Å, and faces 1 O at 2.35 Å (O–H···O 128°). H2 has 1 O at 0.99 Å, and faces 1 O at 1.74 Å (O–H···O 167°). The shortest Ti–Ti distance is 3.08 Å.", "The strongest bonds, judged by their lengths, form layers, and the shortest contact between those is O–H at 1.74 Å. Between atoms other than H it is O–O at 2.72 Å.", "DFT ends in this structure both from the starting structure and from a learned potential's guess.", "Formation energy: −2.558 eV per atom, from ω-Ti (space group P6/mmm; vdW-DF-cx puts this form 14 meV per atom lower than hcp Ti), O₂ molecules and H₂ molecules.", "Magnetism: no moments survive from a start with parallel spins.", "Band gap (vdW-DF-cx): 3.13 eV, indirect, from a point near k = (0.15, 0.13, 0.19) to the zone-boundary point k = (1, 0, 0). The least direct gap is 3.18 eV, at a point near k = (0.3, 0, 0.2). Here k is in the reciprocal axes of the conventional cell."]}, "run_times": {"this_calculation": ["VASP, vdW-DF-cx single point, 2 runs (24 atoms, 25 k-points, spin-polarised, light settings): 85 to 97 s each on 32 vCPUs.", "The learned potential PET-OMat, finite-difference Hessian to precondition DFT's relaxation, 3 runs (24 atoms): 10 to 12 s each on 4 vCPUs, summing to 33 s.", "VASP, vdW-DF-cx relaxation, 3 runs (24 atoms): from 4.2 min (15 k-points, 7 steps) to 7.5 min (80 k-points, 3 steps) on 32 vCPUs (AMD EPYC), summing to 18 min.", "VASP, vdW-DF-cx single point with band energies (24 atoms, 36 k-points, bands at 135 k-points): 7.5 min on 32 vCPUs (AMD EPYC).", "Together these used 15 vCPU-hours."]}}